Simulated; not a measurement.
{"material": "amorphous Ga₀.₈Mg₀.₂O₁.₀₂N₀.₂₅ on 4H-SiC", "family": "amorphous insulators on GaN and silicon carbide", "design": {"channel": "4H-SiC", "host": "Ga", "guest": "Mg", "share": 0.2, "nitrogen": 0.2}, "what": "one cell of amorphous Ga₀.₈Mg₀.₂O₁.₀₂N₀.₂₅", "formula": "Ga44Mg11N14O56", "method": "Quenched from the melt with the learned potential PET-MAD, which also gave the vibrations, and relaxed with its cell in r²SCAN (our DFT code). The gap with vibrations is from one snapshot, so its difference from the gap at rest is noisy. A gap is at Γ. It passes over one filled level for every 20 anions, and up to as many empty ones that are spread over fewer than ten atoms. The optical permittivity is from r²SCAN in VASP.", "check_against_measurements": {"summary": "Barriers for holes were compared with 18 photoemission values from three groups, mostly of simple oxides on GaN. A change of insulator within one group's values was 0.63 eV off, against 1.03 eV for predicting no change, but among the metal oxides alone it was hardly better than predicting no change. Barriers for electrons failed the same check (1.6 eV off, no better than no change), and oxynitrides, the interface's own dipole and the other properties are unchecked.", "properties": {"barrier for holes": {"bar": "missed, with an error in a change of 0.63 eV, where 0.5 was allowed and predicting no change gives 1.03", "least_change_taken_as_resolved": "0.65 eV"}}, "failed": {"barrier for electrons": "an error in a change of 1.63 eV, against a bar of 0.50 and 1.60 for predicting no change"}}, "known_limit": "Against 12 measured cases on GaN and SiC, ten of this method's conduction edges were within about 0.8 eV, as often high as low. MgO's was about 3 eV too low, and that of an oxide of Al and Ti 1.5 eV too high. So a change in the barrier for electrons between insulators was no better than predicting none.", "caveats": ["By our own rule, a cell is partly crystallised if its cations' strongest Bragg peak is over half a perfect crystal's. Glassy ones have 0.15 to 0.4 of it, and some lie between.", "The hybrid's gaps of these glasses can miss those of real films by about 2 eV either way. Silica's is 9.9 eV against a measured 8.9 (Afanas'ev and Stesmans, 2000), and MgO's barriers on GaN are 2.3 eV for holes and 0.1 for electrons, against a measured 1.2 and 2.8 (Supardan and colleagues, 2019)."], "quench_ps": 14.7, "partly_crystallised": false, "density_g_cm3": 4.663, "optical_permittivity_zz": 3.682, "gap_ev": {"r2scan": 2.165, "hse06": 3.128, "dielectric_dependent_pbe0": 4.044, "dielectric_dependent_pbe0_with_vibrations": 3.881}, "cations": {"Ga": {"anions_around": 4.205, "median_bond_angstrom": 1.901}, "Mg": {"anions_around": 4.636, "median_bond_angstrom": 2.05}}, "largest_force_left_ev_angstrom": 0.05, "structure_from_learned_potential": {"lattice_angstrom": [[11.661, 0.0, 0.0], [0.0, 11.661, 0.0], [0.0, 0.0, 11.661]], "sites_fractional": [["Mg", 0.7318, 0.6861, 0.8552], ["O", 0.137, 0.707, 0.3759], ["Mg", 0.4967, 0.7347, 0.9676], ["O", 0.7063, 0.525, 0.8666], ["Ga", 0.4172, 0.0067, 0.95], ["O", 0.1832, 0.0553, 0.2221], ["O", 0.7241, 0.6012, 0.2744], ["Ga", 0.2331, 0.6355, 0.0001], ["Ga", 0.8736, 0.7786, 0.6147], ["O", 0.9871, 0.7008, 0.1811], ["O", 0.1438, 0.3807, 0.7693], ["O", 0.6806, 0.5577, 0.4791], ["Ga", 0.7843, 0.566, 0.6018], ["Ga", 0.3472, 0.768, 0.6545], ["O", 0.5788, 0.7642, 0.4684], ["Ga", 0.7911, 0.1903, 0.7962], ["O", 0.2112, 0.5959, 0.1629], ["Mg", 0.0613, 0.1371, 0.145], ["O", 0.9876, 0.297, 0.5643], ["Ga", 0.0351, 0.5884, 0.47], ["O", 0.5116, 0.0939, 0.8516], ["O", 0.0529, 0.9796, 0.8628], ["O", 0.9964, 0.9282, 0.3222], ["Ga", 0.3352, 0.0167, 0.2116], ["N", 0.5044, 0.328, 0.0059], ["O", 0.8955, 0.6409, 0.9292], ["Ga", 0.201, 0.5139, 0.6826], ["Mg", 0.5199, 0.1939, 0.1395], ["N", 0.7697, 0.0797, 0.3696], ["O", 0.6276, 0.9712, 0.6784], ["O", 0.7688, 0.8662, 0.5421], ["Ga", 0.6659, 0.3342, 0.0236], ["Ga", 0.1604, 0.1022, 0.8763], ["O", 0.3659, 0.1351, 0.3224], ["O", 0.3245, 0.2513, 0.8482], ["O", 0.5801, 0.2919, 0.2666], ["Ga", 0.2509, 0.2687, 0.7088], ["Ga", 0.9846, 0.7425, 0.0287], ["O", 0.7871, 0.3326, 0.4168], ["N", 0.1846, 0.5369, 0.5203], ["Ga", 0.084, 0.6004, 0.2562], ["O", 0.4848, 0.5853, 0.8956], ["Ga", 0.2797, 0.6572, 0.4554], ["Mg", 0.8213, 0.4829, 0.3411], ["N", 0.1725, 0.128, 0.7013], ["Mg", 0.2092, 0.348, 0.931], ["Ga", 0.6249, 0.8152, 0.619], ["N", 0.8923, 0.6551, 0.511], ["Ga", 0.8257, 0.305, 0.5681], ["O", 0.4171, 0.0722, 0.0923], ["Ga", 0.8329, 0.4876, 0.9511], ["O", 0.4031, 0.0663, 0.5838], ["Ga", 0.5251, 0.53, 0.5172], ["Ga", 0.2925, 0.4048, 0.4782], ["Mg", 0.0383, 0.3302, 0.4014], ["O", 0.7637, 0.0606, 0.885], ["O", 0.9126, 0.1523, 0.0613], ["O", 0.2832, 0.4882, 0.9733], ["O", 0.7467, 0.4599, 0.0866], ["N", 0.8135, 0.4261, 0.6757], ["O", 0.3269, 0.8778, 0.2802], ["Ga", 0.9342, 0.0642, 0.385], ["Ga", 0.4409, 0.4749, 0.0019], ["O", 0.3565, 0.7225, 0.0544], ["O", 0.2899, 0.6338, 0.7522], ["O", 0.2411, 0.878, 0.7052], ["Ga", 0.9749, 0.3926, 0.7501], ["Ga", 0.4544, 0.5971, 0.7409], ["O", 0.3212, 0.8156, 0.5023], ["N", 0.4376, 0.4364, 0.4217], ["O", 0.94, 0.0573, 0.5492], ["Ga", 0.9103, 0.8421, 0.2252], ["Mg", 0.8936, 0.9281, 0.8765], ["O", 0.7335, 0.6988, 0.6853], ["Ga", 0.1684, 0.872, 0.8501], ["Ga", 0.6284, 0.9658, 0.839], ["Ga", 0.2534, 0.016, 0.6087], ["N", 0.8934, 0.8697, 0.0609], ["O", 0.2022, 0.2915, 0.4189], ["O", 0.0338, 0.5521, 0.7149], ["O", 0.4965, 0.7619, 0.7162], ["Mg", 0.5555, 0.14, 0.6525], ["O", 0.7439, 0.3127, 0.8863], ["N", 0.128, 0.2098, 0.9918], ["Ga", 0.011, 0.6682, 0.8124], ["Ga", 0.3659, 0.6431, 0.1919], ["O", 0.6813, 0.2025, 0.0996], ["Ga", 0.0183, 0.1551, 0.6466], ["Ga", 0.4618, 0.0875, 0.4365], ["O", 0.9522, 0.8018, 0.7486], ["N", 0.948, 0.2228, 0.7831], ["O", 0.5336, 0.9611, 0.3596], ["Ga", 0.7197, 0.7073, 0.4001], ["O", 0.5654, 0.2877, 0.7407], ["N", 0.119, 0.7285, 0.9265], ["O", 0.3955, 0.6728, 0.3404], ["O", 0.7356, 0.8489, 0.8824], ["N", 0.4891, 0.5299, 0.1565], ["O", 0.1861, 0.0202, 0.4649], ["O", 0.7675, 0.8242, 0.2999], ["O", 0.0276, 0.1785, 0.3212], ["Ga", 0.7293, 0.8449, 0.0499], ["Ga", 0.6667, 0.4117, 0.7601], ["Ga", 0.4953, 0.4217, 0.281], ["O", 0.5155, 0.8896, 0.9255], ["Ga", 0.1978, 0.1428, 0.3618], ["N", 0.6767, 0.9729, 0.1271], ["O", 0.652, 0.7039, 0.0394], ["O", 0.7494, 0.1803, 0.6419], ["O", 0.5647, 0.5073, 0.6729], ["N", 0.9989, 0.4912, 0.3394], ["O", 0.3191, 0.3865, 0.6354], ["O", 0.5801, 0.1758, 0.486], ["Ga", 0.48, 0.2511, 0.8664], ["Ga", 0.6851, 0.9667, 0.2884], ["O", 0.2665, 0.9828, 0.9176], ["Mg", 0.7654, 0.033, 0.5535], ["Ga", 0.7714, 0.0844, 0.0605], ["Ga", 0.9786, 0.2425, 0.9451], ["Ga", 0.6827, 0.2195, 0.3705], ["Ga", 0.4427, 0.8261, 0.3874], ["Mg", 0.1648, 0.8855, 0.3573], ["Ga", 0.6498, 0.5823, 0.1405], ["O", 0.9642, 0.4084, 0.9246], ["O", 0.4037, 0.6218, 0.5699]]}, "structure_after_r2scan": {"lattice_angstrom": [[11.471, -0.156, -0.01], [-0.156, 11.916, 0.257], [-0.01, 0.257, 11.542]], "sites_fractional": [["Mg", 0.7334, 0.6824, 0.8571], ["O", 0.1386, 0.7073, 0.3804], ["Mg", 0.4967, 0.7331, 0.9514], ["O", 0.7135, 0.5207, 0.8679], ["Ga", 0.419, 0.0067, 0.9496], ["O", 0.1844, 0.062, 0.2227], ["O", 0.7305, 0.6064, 0.2643], ["Ga", 0.2339, 0.6334, 0.0007], ["Ga", 0.8752, 0.7776, 0.6149], ["O", 0.9952, 0.7104, 0.1861], ["O", 0.1427, 0.3819, 0.7699], ["O", 0.6832, 0.5479, 0.4707], ["Ga", 0.7775, 0.5659, 0.6035], ["Ga", 0.3406, 0.7781, 0.6629], ["O", 0.589, 0.7632, 0.4651], ["Ga", 0.7844, 0.1917, 0.8005], ["O", 0.2133, 0.5909, 0.1655], ["Mg", 0.054, 0.1336, 0.148], ["O", 0.9883, 0.3012, 0.564], ["Ga", 0.0307, 0.5885, 0.4717], ["O", 0.5109, 0.0974, 0.847], ["O", 0.0499, 0.9818, 0.8607], ["O", 0.9988, 0.9326, 0.3233], ["Ga", 0.3341, 0.0175, 0.2113], ["N", 0.5002, 0.3294, 0.0083], ["O", 0.8999, 0.6371, 0.9364], ["Ga", 0.2001, 0.5155, 0.6835], ["Mg", 0.5003, 0.1984, 0.153], ["N", 0.7709, 0.0786, 0.3642], ["O", 0.62, 0.974, 0.6714], ["O", 0.7769, 0.8795, 0.5562], ["Ga", 0.6633, 0.327, 0.0362], ["Ga", 0.1597, 0.1037, 0.8813], ["O", 0.3796, 0.1401, 0.3094], ["O", 0.3218, 0.2528, 0.8542], ["O", 0.5908, 0.3023, 0.2602], ["Ga", 0.2503, 0.2739, 0.7125], ["Ga", 0.9858, 0.743, 0.0299], ["O", 0.7918, 0.33, 0.4125], ["N", 0.1829, 0.5324, 0.5198], ["Ga", 0.0865, 0.6051, 0.2601], ["O", 0.4856, 0.5852, 0.8852], ["Ga", 0.2851, 0.653, 0.459], ["Mg", 0.8166, 0.4815, 0.3359], ["N", 0.1712, 0.1348, 0.7037], ["Mg", 0.2074, 0.347, 0.9348], ["Ga", 0.6293, 0.819, 0.6143], ["N", 0.8885, 0.6601, 0.5097], ["Ga", 0.8242, 0.3087, 0.5684], ["O", 0.4193, 0.0704, 0.089], ["Ga", 0.838, 0.486, 0.9589], ["O", 0.4018, 0.0741, 0.5826], ["Ga", 0.5265, 0.5154, 0.5157], ["Ga", 0.2873, 0.4047, 0.4791], ["Mg", 0.035, 0.3304, 0.3975], ["O", 0.7584, 0.0572, 0.8857], ["O", 0.901, 0.1505, 0.0654], ["O", 0.2792, 0.4893, 0.9718], ["O", 0.7474, 0.4529, 0.0939], ["N", 0.8148, 0.4254, 0.6746], ["O", 0.3252, 0.8818, 0.2851], ["Ga", 0.9357, 0.0622, 0.3874], ["Ga", 0.4409, 0.4747, 0.9966], ["O", 0.3621, 0.7181, 0.05], ["O", 0.2873, 0.6397, 0.7438], ["O", 0.2406, 0.8879, 0.7073], ["Ga", 0.9718, 0.3939, 0.7526], ["Ga", 0.4597, 0.5999, 0.7269], ["O", 0.3235, 0.8062, 0.5052], ["N", 0.4353, 0.4296, 0.4187], ["O", 0.9388, 0.0666, 0.5518], ["Ga", 0.9146, 0.8451, 0.2247], ["Mg", 0.8906, 0.928, 0.8762], ["O", 0.733, 0.6961, 0.6842], ["Ga", 0.1649, 0.8773, 0.8532], ["Ga", 0.6266, 0.9635, 0.8318], ["Ga", 0.2496, 0.0285, 0.6135], ["N", 0.8943, 0.8661, 0.0573], ["O", 0.2026, 0.2905, 0.4148], ["O", 0.0343, 0.5548, 0.7195], ["O", 0.4962, 0.7632, 0.7119], ["Mg", 0.5534, 0.1464, 0.6529], ["O", 0.7372, 0.3056, 0.8939], ["N", 0.1247, 0.206, 0.9948], ["Ga", 0.016, 0.668, 0.8143], ["Ga", 0.3719, 0.6372, 0.1905], ["O", 0.6636, 0.1883, 0.104], ["Ga", 0.0148, 0.1627, 0.6503], ["Ga", 0.4649, 0.0857, 0.4346], ["O", 0.9575, 0.7986, 0.7487], ["N", 0.9441, 0.2261, 0.7857], ["O", 0.5352, 0.9605, 0.3674], ["Ga", 0.7249, 0.6988, 0.3952], ["O", 0.5623, 0.2915, 0.7393], ["N", 0.122, 0.7307, 0.9279], ["O", 0.3988, 0.6764, 0.3372], ["O", 0.7337, 0.8463, 0.875], ["N", 0.4887, 0.5268, 0.1524], ["O", 0.1902, 0.0228, 0.4649], ["O", 0.7741, 0.826, 0.307], ["O", 0.028, 0.1804, 0.3194], ["Ga", 0.7281, 0.8396, 0.047], ["Ga", 0.6692, 0.4094, 0.7658], ["Ga", 0.4972, 0.419, 0.279], ["O", 0.5105, 0.8901, 0.9209], ["Ga", 0.1975, 0.1467, 0.3583], ["N", 0.6739, 0.958, 0.1274], ["O", 0.6533, 0.6982, 0.0286], ["O", 0.7451, 0.1831, 0.6445], ["O", 0.5759, 0.5086, 0.6721], ["N", 0.9961, 0.494, 0.3419], ["O", 0.3232, 0.3897, 0.6368], ["O", 0.5861, 0.174, 0.4808], ["Ga", 0.4801, 0.2499, 0.8706], ["Ga", 0.6874, 0.962, 0.2902], ["O", 0.2638, 0.9847, 0.9217], ["Mg", 0.7598, 0.0405, 0.5553], ["Ga", 0.757, 0.0797, 0.0594], ["Ga", 0.974, 0.2398, 0.9478], ["Ga", 0.6901, 0.2172, 0.3621], ["Ga", 0.4459, 0.8241, 0.3871], ["Mg", 0.1668, 0.8841, 0.367], ["Ga", 0.6511, 0.5775, 0.1341], ["O", 0.9635, 0.4035, 0.9281], ["O", 0.4133, 0.61, 0.565]]}, "run_times": ["r²SCAN and HSE06 on the channel's crystal in our DFT code (8 atoms): 8 s on 16 vCPUs (Intel Xeon).", "melt, quench and vibrations of the glass with PET-MAD, 6 runs (125 atoms): 1,481 to 2,695 s each on 4 vCPUs (AMD EPYC, Intel Xeon).", "r²SCAN relaxation of the glass in our DFT code, 6 runs (125 atoms): 164 to 1,038 s each on 16 vCPUs (AMD EPYC, Intel Xeon).", "levels of the glass in our DFT code, once with HSE06 and twice with dielectric-dependent PBE0, 6 runs (125 atoms): 477 to 850 s each on 16 vCPUs (AMD EPYC, Intel Xeon).", "melt and quench of the insulator on the channel with PET-MAD, 10 runs (304 atoms): 759 to 2,053 s each on 16 vCPUs (AMD EPYC, Intel Xeon).", "r²SCAN relaxation of the stack in our DFT code, 10 runs (400 atoms): 301 to 910 s each on 16 vCPUs (AMD EPYC, Intel Xeon)."]}